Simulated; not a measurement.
{"formula": "KAuH3", "space_group": "I4/mmm", "property": "band gap", "method": {"name": "HSE06, without phonons or spin–orbit coupling, but for the values that name the coupling", "program": "dft", "known_error": "In our tests on 150 semiconductors to which it gave 1 to 4 eV, HSE06 missed the measured gap by 0.3 eV on average, and was up to about 1 eV too narrow in ionic ones."}, "notes": ["HSE06's band edges were sought on its k-mesh, at points where the ground state's bands lie at or near their edges, and where its own levels pointed to a narrower gap. So a place that symmetry doesn't fix is usually taken from those bands, and is only rough.", "The change that spin–orbit coupling makes to the gap is from HSE06 made self-consistent with it.", "Coordinates of k are in the reciprocal axes of the conventional cell."], "structure": {"cell": {"a": 5.848, "c": 8.449}, "sites": [["K", "4d", 0, 0.5, 0.25], ["Au", "2a", 0, 0, 0], ["Au", "2b", 0, 0, 0.5], ["H", "4e", 0, 0, 0.1961], ["H", "8h", 0.3, 0.3, 0]], "relaxed_in": "r²SCAN", "starting_structure": "a calculated one, made by putting other elements into a structure from the Materials Project or the Crystallography Open Database and relaxing it with the learned potential PET-OMat"}, "values": {"band_gap_eV": 2.47, "gap_type": "indirect", "valence_top_at": "near k = (0.43, 0, 0.02)", "conduction_bottom_at": "near k = (0.49, 0, 0.08)", "least_direct_gap_eV": 2.5, "least_direct_gap_at": "near k = (0.46, 0, 0.04)", "band_gap_with_spin_orbit_eV": 2.44, "gap_type_with_spin_orbit": "indirect, but nearly direct", "least_direct_gap_with_spin_orbit_eV": 2.46}, "ground_state": {"method": "r²SCAN", "program": "dft", "energy_above_hull_meV_per_atom": 6, "band_gap_eV": 2.02, "band_gap_with_spin_orbit_eV": 1.97, "magnetic_order": "none"}, "notes_on_the_results": {"notes": ["At their nearest, the two edges' k-points lie 0.08 Å⁻¹ apart."]}, "run_times": {"this_property": ["HSE06 single point with band energies, 2 runs (10 atoms): 8 s (3×3×3 k-mesh, bands at 3 k-points) and 10 s (75 k-points, bands at 4 k-points) on 16 vCPUs (Intel Xeon).", "HSE06+SOC single point with band energies (10 atoms, 3×3×3 k-mesh, bands at 3 k-points): 21 s on 16 vCPUs (AMD EPYC).", "Together these used 10 vCPU-minutes."]}}